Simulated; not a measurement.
{"formula": "La2PdSn8", "space_group": "P4/mmm", "property": "Bader charges", "method": {"name": "r²SCAN, with Bader's analysis of the density", "program": "our DFT code", "known_error": "In our tests on over 100 crystals, our DFT code's and VASP's mean charges of an element differed by 0.01 e in the median, and by about 0.3 e at most, in perchlorates, where our DFT code's match a calculation with all the electrons."}, "notes": ["Sites are numbered by element in the order of the structure's list, and are given only where an element's atoms differ by 0.05 e or more.", "A Bader charge is not an oxidation state: in a salt it's usually smaller, and in an alloy it also counts how the atoms share the space.", "Our own script averages the atoms' charges, and gives any maximum of the density on a bond between two like atoms of a non-metal or metalloid to those atoms.", "Electrons between the atoms, as in an electride, count as an atom's unless the density has a maximum there.", "The values leave out spin–orbit coupling.", "The remaining notes are on the crystal's structure and ground state.", "r²SCAN puts grey tin, the reference for Sn, about 0.1 eV per atom too far below white tin, the metal (against the real difference in Mehl et al., arXiv:2010.07168). So a metal's formation energy can be about 0.1 eV too high for each Sn atom, as our fit to measured intermetallics also finds, with a wide scatter. That changes its energy above the hull only where elemental Sn is a competing phase."], "values": {"mean_charges_e": {"La": 1.36, "Pd": -0.68, "Sn": -0.25}, "charges_of_unlike_sites_e": {"Sn1": -0.51, "Sn2": -0.41, "Sn3": -0.05}, "mean_basin_volumes_Å3": {"La": 22.9, "Pd": 20.6, "Sn": 28.0}}, "structure": {"cell": {"a": 4.804, "c": 12.599}, "sites": [["La", "2g", 0, 0, 0.3144], ["Pd", "1a", 0, 0, 0], ["Sn", "2e", 0, 0.5, 0.5], ["Sn", "2h", 0.5, 0.5, 0.306], ["Sn", "4i", 0, 0.5, 0.1215]], "relaxed_in": "r²SCAN", "starting_structure": "a calculated one from the Alexandria database"}, "ground_state": {"method": "r²SCAN", "program": "our DFT code", "energy_above_hull_meV_per_atom": 98, "magnetic_order": "none"}, "run_times": {"this_property": ["Our DFT code, r²SCAN single point with Bader charges (11 atoms, 300 k-points): 30 s on 4 vCPUs (AMD EPYC)."]}}